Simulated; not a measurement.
{"material": "GaN with Y on 33.3% of the cation sites, as a (0001) film at -2% biaxial strain", "series": ["GaN with 16 X on cation sites, in a cell of 48 formula units, as a film at -2% strain: the element X changes", "GaN with n Y on cation sites, in a cell of 48 formula units, as a film at -2% strain: the number n changes", "GaN with 16 Y on cation sites, in a cell of 48 formula units, as a film: the strain changes"], "method": "Plane-wave PAW DFT in our DFT code, with static nuclei, in a neutral periodic cell of 48 formula units, Ga32Y16N48. Structures were searched with the learned potential PET-MAD, which also proposed the steps, and relaxed on r²SCAN+rVV10's forces at the k-point (¼, ¼, ¼). Values in r²SCAN, PBEsol and LDA are each relaxed again in that functional, on its own lattice, and HSE06's are single points on the r²SCAN+rVV10 structures. Energies, gaps and charges are taken on four k-points that include Γ, after a search for lower electronic states, which also tries spin in the main method, and in the others if the gap is narrow. A gap is between the last filled and the first empty level there, a defect's included. The smooth cutoff is centred at 570 eV, or 510 eV in HSE06. The film is a bulk cell with no surfaces, whose plane is held at this strain from the same composition's stress-free wurtzite phase (positive is tensile). Its height is free. The cations are in one fixed quasi-random arrangement. Coordinations are Hoppe's effective ones, with their weighted bond lengths. The layered structure is the wurtzite's own cell, relaxed with each column's mean buckling held at zero, so it needn't be a minimum. Two cells' levels are lined up by the mean electrostatic potential at their N atoms. There is no vibrational, surface or interface energy.", "known_errors": ["The checks against measurements give mean differences, for r²SCAN+rVV10 unless another method is named. Our marks were set beforehand. A value's is in brackets, and changes between compositions or stresses have to be within 50% of their size, with 80% going the right way.", "The lattice constant a, against AlScN and GaScN films: 0.8% off on 13 values (mark 1%); the changes are 31% off; 9 of 9 go the right way. This met our marks.", "The ratio c/a, against AlScN, AlBN, GaScN and ZnMgO films: 0.9% off on 20 values (mark 1.5%); the changes are 33% off; 12 of 12 go the right way. This met our marks.", "The HSE06 gap, against AlScN, AlBN, AlYN and ZnMgO films: 12% off on 13 values (mark 10%); the changes are 39% off; 7 of 8 go the right way. This missed our marks.", "The dopant's share past which rock salt is lower than wurtzite, against where it first appears in films: 33% off on 4 values (mark 25%). This missed our marks. It's 49% against 35 to 40% in AlScN, 37% against 58% in ZnMgO, and 19% against 30% in AlCrN.", "Other dopants weren't checked, nor the effects of vacancies or strain.", "VASP's r²SCAN+rVV10 differs by 1% on 7 energies (of 339 meV per formula unit on average).", "In undoped crystals, on 33 energies (of 350 meV per formula unit on average), the differences from the RPA are 3% for r²SCAN+rVV10, 5% for r²SCAN, 9% for PBEsol, 6% for LDA and 4% for HSE06.", "A doped cell's stress-free phases are searched twice, the second time harder. So a lower form may remain.", "Another quasi-random arrangement of the dopants changed 36 energies between phases by 5% on average, and 27 meV per formula unit at most."], "energy_over_the_wurtzite_phase_meV_per_formula_unit": {"layered hexagonal (held flat)": {"r²SCAN+rVV10": 401.7, "r²SCAN": 386.3, "PBEsol": 379.7, "LDA": 401.4, "HSE06": 391.5, "methods_agree_on_the_sign": "yes"}}, "lowest_of_these": {"r²SCAN+rVV10": "wurtzite", "r²SCAN": "wurtzite", "PBEsol": "wurtzite", "LDA": "wurtzite", "HSE06": "wurtzite"}, "changes": {"from": "GaN with Y on 33.3% of the cation sites, as a (0001) film at 0% biaxial strain", "the layered hexagonal (held flat) phase's energy over the wurtzite phase's, in meV per formula unit": {"r²SCAN+rVV10": 73.5, "r²SCAN": 62.8, "PBEsol": 73.1, "LDA": 78.9, "HSE06": 64.7, "methods_agree_on_the_sign": "yes"}, "the wurtzite phase's gap, in eV": {"r²SCAN+rVV10": 0.04, "r²SCAN": 0.05, "PBEsol": 0.03, "LDA": 0.02, "HSE06": 0.07, "methods_agree_on_the_sign": "too close to tell"}, "the wurtzite phase's last filled and first empty levels, in eV": {"HSE06": [-0.01, 0.06]}}, "phases": {"wurtzite": {"search": "PET-MAD relaxed 17 starts, of which 17 kept this phase, and r²SCAN+rVV10 refined 1.", "r²SCAN+rVV10": {"a_A": 3.33, "c_A": 5.414, "c_over_a": 1.626, "mean_u": 0.38, "least_and_most_buckling_of_a_column_A": [0.4, 0.81], "volume_per_cation_site_A3": 25.99, "by_element": {"Ga": {"coordination": 4.0, "bond_A": 1.96, "bader_charge_e": 1.62}, "Y": {"coordination": 4.0, "bond_A": 2.218, "bader_charge_e": 1.97}, "N": {"coordination": 3.6, "bond_A": 2.007, "bader_charge_e": -1.74}}, "mean_stress_in_the_plane_GPa": -4.7}, "r²SCAN": {"a_A": 3.337, "c_A": 5.428}, "PBEsol": {"a_A": 3.329, "c_A": 5.411}, "LDA": {"a_A": 3.3, "c_A": 5.364}, "gap_eV": {"r²SCAN+rVV10": 2.3, "r²SCAN": 2.32, "PBEsol": 1.88, "LDA": 2.02, "HSE06": 3.13}}, "layered hexagonal (held flat)": {"r²SCAN+rVV10": {"a_A": 3.33, "c_A": 5.626, "c_over_a": 1.69, "mean_u": 0.5, "least_and_most_buckling_of_a_column_A": [0.0, 0.0], "volume_per_cation_site_A3": 27.01, "by_element": {"Ga": {"coordination": 3.2, "bond_A": 1.872, "bader_charge_e": 1.59}, "Y": {"coordination": 4.1, "bond_A": 2.213, "bader_charge_e": 1.99}, "N": {"coordination": 2.8, "bond_A": 1.919, "bader_charge_e": -1.73}}, "mean_stress_in_the_plane_GPa": -11.8}, "r²SCAN": {"a_A": 3.337, "c_A": 5.71}, "PBEsol": {"a_A": 3.329, "c_A": 5.607}, "LDA": {"a_A": 3.3, "c_A": 5.535}, "gap_eV": {"r²SCAN+rVV10": 1.78, "r²SCAN": 1.75, "PBEsol": 1.41, "LDA": 1.54, "HSE06": 2.51}, "last_filled_and_first_empty_levels'_shifts_from_the_wurtzite_phase_eV": {"HSE06": [0.38, -0.24]}}}, "r²SCAN+rVV10_structure_of_the_wurtzite_phase": {"cell_A": [[9.989, 0.0, 0.0], [0.0, 11.534, 0.0], [0.0, 0.0, 10.828]], "fractional_positions": {"Ga": "0.9992 0.0141 0.9927; 0.1688 0.2415 0.9980; 0.9984 0.1572 0.2452; 0.9939 0.0112 0.5023; 0.1493 0.2565 0.5016; 0.9929 0.1710 0.7485; 0.1636 0.4133 0.7506; 0.9916 0.6703 0.2651; 0.1574 0.9285 0.2631; 0.9891 0.4954 0.5151; 0.9923 0.6694 0.7432; 0.1573 0.9188 0.7480; 0.3342 0.1703 0.2630; 0.5092 0.4069 0.2578; 0.5165 0.2499 0.4940; 0.3323 0.4948 0.0113; 0.4978 0.7467 0.9939; 0.5192 0.9218 0.2596; 0.5157 0.7490 0.5053; 0.5075 0.9102 0.7401; 0.8299 0.2453 0.9898; 0.6761 0.1587 0.2621; 0.6812 0.9953 0.5010; 0.8339 0.2482 0.5055; 0.6748 0.1615 0.7391; 0.8308 0.4127 0.7453; 0.6519 0.5002 0.9950; 0.8446 0.9205 0.2580; 0.6823 0.5021 0.5066; 0.8312 0.7517 0.5097; 0.6718 0.6691 0.7406; 0.8413 0.9237 0.7423", "Y": "0.1549 0.4046 0.2433; 0.9903 0.4899 0.9775; 0.1327 0.7608 0.0208; 0.1591 0.7550 0.4878; 0.3334 0.9921 0.0162; 0.5060 0.2577 0.0143; 0.3468 0.0050 0.4789; 0.3265 0.1601 0.7399; 0.5123 0.4148 0.7458; 0.3463 0.6718 0.2319; 0.3374 0.4909 0.4902; 0.3319 0.6734 0.7667; 0.6707 0.0009 0.9977; 0.8252 0.4094 0.2538; 0.8144 0.7543 0.9852; 0.6759 0.6735 0.2561", "N": "0.0012 0.0002 0.1820; 0.1672 0.2209 0.1798; 0.9926 0.1700 0.4324; 0.1388 0.4152 0.4457; 0.0001 0.0100 0.6843; 0.1424 0.2578 0.6822; 0.9995 0.1759 0.9330; 0.1844 0.4026 0.9406; 0.9899 0.5213 0.1812; 0.1531 0.7619 0.2329; 0.9740 0.6524 0.4455; 0.1476 0.9396 0.4374; 0.9975 0.4990 0.7031; 0.1479 0.7575 0.6976; 0.9860 0.6657 0.9186; 0.1514 0.9315 0.9290; 0.3419 0.0008 0.2332; 0.5084 0.2398 0.2198; 0.3295 0.2000 0.4446; 0.5346 0.4102 0.4386; 0.3329 0.9743 0.6865; 0.5170 0.2348 0.6726; 0.3305 0.1666 0.9439; 0.4887 0.4312 0.9446; 0.3471 0.4788 0.1986; 0.5190 0.7789 0.1681; 0.3569 0.6760 0.4401; 0.5348 0.9041 0.4365; 0.3192 0.4948 0.6934; 0.5174 0.7517 0.6823; 0.3238 0.6642 0.9855; 0.5013 0.8981 0.9187; 0.6793 0.0017 0.2067; 0.8349 0.2302 0.1751; 0.6767 0.1601 0.4431; 0.8349 0.4105 0.4597; 0.6731 0.9977 0.6850; 0.8332 0.2490 0.6866; 0.6743 0.1724 0.9180; 0.7994 0.4040 0.9282; 0.6495 0.4964 0.1757; 0.8551 0.7656 0.1894; 0.6753 0.6644 0.4585; 0.8429 0.9153 0.4435; 0.6901 0.5115 0.6833; 0.8335 0.7578 0.6927; 0.6388 0.6532 0.9214; 0.8521 0.9316 0.9207"}}, "run_times": ["one phase's search with PET-MAD, and its r²SCAN+rVV10 relaxations in our DFT code (96 atoms): 201 s on 4 vCPUs (AMD EPYC).", "one phase's search with PET-MAD, and its r²SCAN+rVV10 relaxations in our DFT code (96 atoms): 144 s on 8 vCPUs (AMD EPYC).", "one phase's r²SCAN+rVV10 relaxations in our DFT code as a clamped film, with starts and steps from PET-MAD (96 atoms): 107 s on 8 vCPUs (AMD EPYC).", "one route's r²SCAN+rVV10 relaxations and elastic bands in our DFT code, with starts and steps from PET-MAD (96 atoms): 2,723 s on 8 vCPUs (Intel Xeon).", "r²SCAN+rVV10 single points in our DFT code, with a search for lower electronic states and Bader charges (96 atoms): 1,237 s on 8 vCPUs (Intel Xeon).", "the phases, bands and saddle relaxed again in r²SCAN, in our DFT code, with steps from PET-MAD (96 atoms): 1,074 s on 8 vCPUs (Intel Xeon).", "r²SCAN single points in our DFT code, with a search for lower electronic states (96 atoms): 606 s on 8 vCPUs (Intel Xeon).", "the phases, bands and saddle relaxed again in PBEsol, in our DFT code, with steps from PET-MAD (96 atoms): 843 s on 8 vCPUs (Intel Xeon).", "PBEsol single points in our DFT code, with a search for lower electronic states (96 atoms): 116 s on 8 vCPUs (Intel Xeon).", "the phases, bands and saddle relaxed again in LDA, in our DFT code, with steps from PET-MAD (96 atoms): 1,466 s on 8 vCPUs (Intel Xeon).", "LDA single points in our DFT code, with a search for lower electronic states (96 atoms): 51 s on 8 vCPUs (AMD EPYC).", "HSE06 single points in our DFT code, with a search for lower electronic states (96 atoms): 740 s on 16 vCPUs (AMD EPYC 9R45)."]}